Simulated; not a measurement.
{"formula": "CaCu3Rh4O12", "space_group": "Im-3", "property": "electron–phonon coupling and superconductivity", "method": {"name": "An attempt at harmonic phonons and their coupling to the electrons by linear response in r²SCAN, without spin–orbit coupling", "program": "dft", "known_error": "In our tests, several metals that have been made had an imaginary phonon in PBEsol, and of the 48 that didn't, three had one in r²SCAN."}, "notes": ["The run wasn't on the structure given, but on the one to which it relaxes again in r²SCAN without moments.", "The remaining notes are on the crystal's structure and ground state.", "The measured crystal that matches it was made under high pressure, and may be only metastable at normal pressure.", "r²SCAN binds monovalent Cu in oxides too weakly against divalent Cu and the metal, by about 0.1 eV for each Cu atom in our test against measurement. So it makes Cu₂O unstable against CuO and Cu, though the real one is stable.", "Without a U, r²SCAN can turn an insulating oxide or halide with moments into a metal.", "r²SCAN can give a metal moments that are too large, or that the real one lacks, and can choose the wrong order."], "caution": "The crystal's structure or ground state is in some doubt; see the notes after the results.", "values": {"electron_phonon_coupling_lambda": null, "superconducting_temperature_K": null}, "structure": {"cell": {"a": 7.387}, "sites": [["Ca", "2a", 0, 0, 0], ["Cu", "6b", 0, 0.5, 0.5], ["Rh", "8c", 0.25, 0.25, 0.25], ["O", "24g", 0, 0.1672, 0.3108]], "relaxed_in": "r²SCAN", "starting_structure": "a measured one from the Crystallography Open Database"}, "ground_state": {"method": "r²SCAN", "program": "dft", "energy_above_hull_meV_per_atom": 9, "magnetic_order": "ferromagnetic"}, "notes_on_the_results": {"notes": ["No value is given. The ground state has moments, which a run in PBEsol didn't keep, and this calculation is of the crystal without them.", "In r²SCAN it has an imaginary harmonic phonon, of 10.4i meV at Γ. The crystal may distort, or be held by its atoms' own motion, or the functional may be wrong. Over the three modes of that frequency, O has 100% of the atoms' mean square displacement. Of the mean square motion between O and its nearest neighbours (Cu and Rh), nearly all is across the bonds.", "The remaining notes are on the crystal's structure and ground state.", "The Rh ions lie on a symmetry axis and, by a rough count from the net moment, may have their d level partly filled. Uniform strains that split it led to no clearly lower state, but no run started from a Jahn–Teller distortion that alternates from ion to ion. So r²SCAN could have missed a gap that needs such a distortion, or an order of the orbitals or charges."]}, "run_times": {"this_property": ["r²SCAN single point, 2 runs (20 atoms): 10 s (4×4×4 k-mesh) and 38 s (8×8×8 k-mesh) on 4 vCPUs (Intel Xeon).", "r²SCAN relaxation (20 atoms, 6×6×6 k-mesh, 4 steps): 15 s on 16 vCPUs (Intel Xeon).", "r²SCAN DFPT electron–phonon coupling with its ground state, Boltzmann resistivity and Eliashberg equations, stopped early after an imaginary phonon (20 atoms, 6×6×6 k-mesh, 2×2×2 q-mesh): 4.5 min on 60 vCPUs (Intel Xeon).", "Together these used 4.7 vCPU-hours."]}}